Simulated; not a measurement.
{"formula": "AgCu2PdCl6", "space_group": "R-3", "property": "band gap", "method": {"name": "HSE06, without phonons or spin–orbit coupling", "program": "dft", "known_error": "In our tests HSE06 and r²SCAN disagreed on which magnets are half-metals, as on Co₂MnSi and Co₂FeSi, and we have no test of one spin's gap against measurement."}, "notes": ["HSE06 exaggerates a metal's splitting of the spins, and can make a half-metal of one that really has no such gap, or no moments.", "The calculation keeps the crystal's symmetry, so it could miss a gap that needs orbitals or charges to order, or atoms to pair.", "Spin–orbit coupling, which is left out, can open a gap in a partly filled 4d or 5d shell.", "The remaining notes are on the crystal's structure and ground state.", "r²SCAN binds monovalent Cu in halides too weakly against divalent Cu and the metal, by 0.3 to 0.5 eV for each Cu atom in our tests against measurement. So it makes the real CuCl, CuBr and CuI unstable, and halides with less Cu too stable.", "Without a U, r²SCAN+rVV10 can turn an insulating oxide or halide with moments into a metal.", "r²SCAN+rVV10 can give a metal moments that are too large, or that the real one lacks, and can choose the wrong order."], "caution": "The crystal's structure or ground state is in some doubt; see the notes after the results.", "values": {"band_gap_eV": 0.0, "gap_of_one_spin_eV": 1.6, "sizes_of_the_largest_moments_within_atomic_spheres_μB": {"Pd": 0.93, "Cu": 0.1}}, "structure": {"cell": {"a": 6.383, "c": 17.682}, "sites": [["Ag", "3a", 0, 0, 0], ["Cu", "6c", 0, 0, 0.244], ["Pd", "3b", 0, 0, 0.5], ["Cl", "18f", 0.0031, 0.3172, 0.5802]], "relaxed_in": "r²SCAN+rVV10", "starting_structure": "a calculated one from the Alexandria database"}, "ground_state": {"method": "r²SCAN+rVV10", "program": "dft", "energy_above_hull_meV_per_atom": 47, "band_gap_eV": 0.0, "magnetic_order": "ferromagnetic"}, "notes_on_the_results": {"notes": ["It is a half-metal in HSE06: the minority spin has a gap of 1.60 eV, with the Fermi level about 0.5 eV above the gap's lower edge.", "In r²SCAN+rVV10 it is a half-metal too.", "The remaining notes are on the crystal's structure and ground state.", "The crystal's relaxation began in space group P-1 with 10 atoms in the primitive cell, and ended within 0.03 Å of the higher symmetry of space group R-3.", "The crystal's strongest bonds, judged by their lengths, formed layers before its relaxation, and now form a three-dimensional network."]}, "run_times": {"this_property": ["HSE06 single point with band energies, 2 runs (10 atoms, 100 k-points, bands at 14 k-points, spin-polarised): 2.6 to 3.3 min each on 16 vCPUs (Intel Xeon).", "PBEsol+U single point, 6 runs (10 atoms, 3×3×3 k-mesh, spin-polarised): 10 to 39 s each on 4 vCPUs (Intel Xeon), summing to 2.2 min.", "PBEsol+U search for the lowest filling of the orbitals (10 atoms, 3×3×3 k-mesh, spin-polarised, light settings): 14 s on 4 vCPUs (Intel Xeon).", "Together these used 1.7 vCPU-hours."]}}